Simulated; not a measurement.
{"formula": "ErAsTe", "space_group": "Pnma", "property": "large polarons", "method": {"name": "r²SCAN, by Fröhlich's model and Feynman's solution of it, from the band masses, the Born charges and the vibrations at Γ", "program": "our DFT code", "known_error": "In our tests on six simple semiconductors and halides, the electrons' coupling lay within 20% of the value that follows from measurements in five (listed by Devreese, arXiv:cond-mat/0004497) and was half of it in CuCl (whose measured phonon we took from memory), and holes, edges of d or f bands and compounds of Pb, Bi or Po weren't tested; none of those tests used our PAW files with 4f in the core."}, "notes": ["Spin–orbit coupling is left out. Where an edge is made of the levels of As or Te, other than s levels, it can change that carrier's mass severalfold, and the other values change with the mass.", "With 4f held in the core, the band edges are those of the other electrons, and the real crystal may have a 4f level between them.", "Masses are in electron masses, at the polar phonons' energy from each band edge, and α is the Fröhlich coupling. The model leaves out short-range forces, which can trap a carrier whatever its α.", "Here k is in the reciprocal vectors of the cell that is given.", "The remaining notes are on the crystal's structure and ground state.", "Er is calculated as trivalent, with its 4f electrons held in the core, so their moment and levels are left out. Its PAW file is pslibrary's, regenerated with an added f projector that was set by agreement with VASP.", "The ground state's values with spin–orbit coupling are our DFT code's without it, plus the changes that VASP finds in r²SCAN, since our DFT code can't add it with our PAW files that hold 4f electrons in the core."], "caution": "Some of these results are doubtful; see the notes after them.", "values": {"electron_frohlich_coupling": 0.17, "electron_polaron_binding_meV": 3.1, "electron_polaron_mass_m_e": 0.18, "hole_frohlich_coupling": null, "hole_polaron_binding_meV": null, "hole_polaron_mass_m_e": null, "mean_longitudinal_polar_phonon_meV": 18}, "structure": {"cell": {"a": 7.479, "b": 4.028, "c": 9.842}, "sites": [["Er", "4c", 0.2325, 0.25, 0.1583], ["As", "4c", 0.0969, 0.25, 0.4604], ["Te", "4c", 0.0835, 0.25, 0.851]], "relaxed_in": "r²SCAN", "starting_structure": "a measured one from the Crystallography Open Database"}, "ground_state": {"method": "r²SCAN", "program": "our DFT code", "energy_above_hull_meV_per_atom": 0, "magnetic_order_without_4f_moments": "none"}, "notes_on_the_results": {"notes": ["ε∞ is 18.27 and ε₀ is 25.0, and 1/ε∞ − 1/ε₀, as a mean over directions, is 0.0148. The longitudinal polar modes that screen most lie between 17 and 21 meV.", "Electrons, at the zone-boundary point k = (0.5, 0, 0.5): the conductivity mass is 0.17, and α uses ⟨√m⟩² = 0.18, over 2 bands. Summed over the polar modes, α is 0.17, and with a mean phonon of 18 meV the length √(ħ/2mω) is 34.5 Å. The polaron is bound by 3.1 meV, and its mass is 0.18. By direction and band, the masses run from about 0.11 to 0.34 or more, so one mass stands for them only roughly.", "Holes, at a point near k = (0.3, 0, 0): the conductivity mass is 0.38, and α uses ⟨√m⟩² = 0.52. Summed over the polar modes, α is 0.28, and with a mean phonon of 19 meV the length √(ħ/2mω) is 19.9 Å. The polaron is bound by 5.3 meV, and its mass is 0.41. With the band's anisotropy, the coupling is taken to add to the polaron's mass as α = 0.46 would in a round band. By direction and band, the masses run from about 0.15 to 3.3 or more, so one mass stands for them only roughly. None of these numbers for the holes counts as a value, since in r²SCAN another valley at the zone-boundary point k = (0.5, 0, 0.5), or a flat stretch of the band, lies within 0.05 eV of their edge, and the model leaves that out.", "With so narrow a calculated gap, ε∞ and a light band's mass can be far off, and the polarons' values with them.", "The remaining notes are on the crystal's structure and ground state.", "Learned potentials relaxed some other structures of this formula and put them higher, and DFT didn't calculate them, so one may still be lower.", "The ground state's band edges weren't searched for again with spin–orbit coupling, so its gap with that may be too wide.", "Without spin–orbit coupling, a narrow gap in r²SCAN of a compound of Sb, Te, Hg or Tl can be too wide as well as too narrow."]}, "run_times": {"this_property": ["Our DFT code, r²SCAN DFPT Γ-point phonons, permittivity and Born charges with their ground state (12 atoms, 126 k-points, 2,640-point k-mesh for the field's response in a reduced basis): 21 min on 16 vCPUs (AMD EPYC).", "Our DFT code, r²SCAN DFPT permittivity and Born charges with their ground state (12 atoms, 540 k-points, 4,368-point k-mesh for the field's response in a reduced basis): 18 min on 32 vCPUs (AMD EPYC).", "Our DFT code, r²SCAN single point with band energies, 2 runs (12 atoms, 90 k-points): 12 s (bands at 56 k-points) and 17 s (bands at 98 k-points) on 16 vCPUs (AMD EPYC).", "Our DFT code, r²SCAN single point with band energies, 3 runs (12 atoms, 90 k-points): from 8 s (bands at 7 k-points) to 19 s (bands at 10 k-points) on 4 vCPUs (AMD EPYC), summing to 35 s.", "Together these used 15 vCPU-hours."]}}